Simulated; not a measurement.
{"property": "energy of a planar fault", "host": "AlSb", "host_structure": "zinc-blende", "fault": "intrinsic stacking fault on (1 1 1)", "condition": "−3% of normal strain", "series": ["The intrinsic stacking fault on (1 1 1) in zinc-blende AlSb, by normal strain"], "definition": "The energy is the excess over the perfect crystal, for each unit of the fault's area. The strain lies along the normal, with the plane's lattice held. Every functional's energy is at r²SCAN's constant normal stress, and counts the work done against that, which is most of the strain's effect, so their agreement on it says little.", "method": "r²SCAN, with plane waves and PAW, in a periodic cell of 28 atoms with no vacuum, and one fault in its 48 Å. The stacking defines the structure, so none was searched for. The atoms and the cell relaxed along the normal, keeping the threefold symmetry. The plane waves faded out smoothly about a cutoff of 300 eV, with Gaussian smearing of 0.01 eV, and energies are taken to zero width. It was relaxed on 6×6×1 k-points, and its energy is on 11×11×1. The DFT code's search for lower electronic states ran on each final structure, and included magnetic ones. HSE06, PBEsol and LDA repeated it as single points on r²SCAN's structures, at 300, 300 and 300 eV. The structures were scaled by 0.997 for PBEsol and 0.989 for LDA, which brings the pure host to that functional's own volume. HSE06 took the coarser mesh, and its energies add r²SCAN's change from that to the finer one. TASK gave band edges alone. There is no spin–orbit coupling, and no vibration or temperature. Neighbours are listed out to 3.26 Å, or to 1.22 times the nearest one's distance if that is more.", "known_errors": "Against measured intrinsic, I2 and single Shockley faults in 20 semiconductors, the median error was 10% (6 mJ/m²) in r²SCAN, 11% in HSE06, 18% in PBEsol and 29% in LDA. r²SCAN missed by a factor of 1.7 to 4.6 in ZnO, where it was low, and in GaN, InN, BeO, ZnS and ZnSe, where it was high. Other stackings' energies weren't checked. Cells half as long again moved 14 faults' energies by 1.2 mJ/m² (0.5%) on average, and at most by 9 (2.5%). The effect of strain or of carriers hasn't been checked against measurements.", "fault_energy_mJ_per_m2": {"r2SCAN": 43.4, "HSE06": 39.4, "PBEsol": 33.7, "LDA": 35.3}, "agreement": "The methods agree on the sign. They span 9.7, or 26% of their mean size.", "band_edges": {"about": "These are one-electron levels of the repeated cell, with no exciton. Each shift is from the perfect crystal's edge, aligned by the atoms' potentials midway between faults, and a narrowing over the gap means that the bands overlap. r²SCAN looked for the edges at the crystal's valleys and along lines of the plane's zone, and the other functionals took its best k-points, which are in the cell's first two reciprocal vectors. A share is a level's within 4 Å of a fault's middle, where 21% of the atoms lie. A level that the fault binds weakly or repels depends on the faults' spacing, and on the field that their steps of potential leave between them. A shift away from the gap comes from the repetition, and a lone fault has none. Against 12 measured falls of an exciton's energy at stacking faults, HSE06's narrowing had a median error of 23% (0.03 eV). It was within 15% for six of seven faults in 4H-SiC and 78% too large for the (4,1) fault, and 31 to 52% too small in GaN, ZnO and GaAs. Other boundaries' levels weren't checked. Cells half as long again moved five narrowings by 0.02 eV (14%) on average, and more than doubled 3C-SiC's, which is polar.", "HSE06": {"perfect_gap_eV": 1.499, "narrowing_eV": 0.057, "last_filled_level": {"shift_eV": -0.006, "share_near_a_fault": 0.2, "k_in_the_plane": [0.0, 0.0]}, "first_empty_level": {"shift_eV": -0.063, "share_near_a_fault": 0.86, "k_in_the_plane": [0.0, 0.0]}}, "r2SCAN": {"perfect_gap_eV": 1.233, "narrowing_eV": 0.019, "last_filled_level": {"shift_eV": -0.006, "share_near_a_fault": 0.2, "k_in_the_plane": [0.0, 0.0]}, "first_empty_level": {"shift_eV": -0.025, "share_near_a_fault": 0.86, "k_in_the_plane": [0.0, 0.0]}}, "TASK": {"perfect_gap_eV": 1.85, "narrowing_eV": -0.015, "last_filled_level": {"shift_eV": -0.006, "share_near_a_fault": 0.2, "k_in_the_plane": [0.0, 0.0]}, "first_empty_level": {"shift_eV": 0.009, "share_near_a_fault": 0.17, "k_in_the_plane": [0.5, 0.5]}}, "agreement_on_the_narrowing": "The methods disagree on the sign. They span 0.072, or 237% of their mean size."}, "rise_in_an_electron's_potential_energy_across_the_fault_towards_the_cation_face_eV": {"r2SCAN": 0.008, "HSE06": 0.011, "PBEsol": 0.013, "LDA": 0.01}, "at_the_fault_r2SCAN": {"energy_for_each_cell_of_the_plane_meV": 44.8, "area_of_that_cell_ang2": 16.53, "on_the_coarser_mesh_mJ_per_m2": 44.2, "expansion_along_the_normal_ang": 0.046, "layers_by_cubic_or_hexagonal_stacking": "cccccchhcccccc", "nearest_inequivalent_atoms": [{"element": "Sb", "height_ang": -3.9, "stacking": "cubic", "neighbours_ang": "1 Al at 2.629, 3 Al at 2.658", "bader_charge_e": -1.87}, {"element": "Al", "height_ang": -3.06, "stacking": "hexagonal", "neighbours_ang": "1 Sb at 2.641, 3 Sb at 2.658", "bader_charge_e": 1.87}, {"element": "Sb", "height_ang": -0.42, "stacking": "hexagonal", "neighbours_ang": "1 Al at 2.641, 3 Al at 2.660", "bader_charge_e": -1.87}, {"element": "Al", "height_ang": 0.42, "stacking": "hexagonal", "neighbours_ang": "1 Sb at 2.641, 3 Sb at 2.660", "bader_charge_e": 1.87}, {"element": "Sb", "height_ang": 3.06, "stacking": "hexagonal", "neighbours_ang": "1 Al at 2.641, 3 Al at 2.656", "bader_charge_e": -1.87}, {"element": "Al", "height_ang": 3.9, "stacking": "cubic", "neighbours_ang": "1 Sb at 2.629, 3 Sb at 2.656", "bader_charge_e": 1.87}]}, "perfect_crystal_r2SCAN": {"space_group": "F-43m (216)", "unstrained_cell_to_which_the_indices_refer": {"a_ang": 6.178, "b_ang": 6.178, "c_ang": 6.178, "alpha": 90.0, "beta": 90.0, "gamma": 90.0}, "bulk_modulus_at_fixed_shape_and_sites_GPa": 56, "unstrained_gap_eV": 1.5, "stress_xx_yy_zz_GPa_tension_positive": [-1.0, -1.0, -3.5], "atoms": [{"element": "Sb", "neighbours_ang": "1 Al at 2.630, 3 Al at 2.655", "bader_charge_e": -1.87}, {"element": "Al", "neighbours_ang": "1 Sb at 2.630, 3 Sb at 2.655", "bader_charge_e": 1.87}]}, "structure_r2SCAN": {"space_group": "P3m1 (156)", "cell_ang": [[4.368, 0.0, 0.0], [2.184, 3.783, 0.0], [0.0, 0.0, 48.483]], "atoms_ang": ["Al 0.000 0.000 -0.024", "Sb 0.000 0.000 2.606", "Al 4.368 2.522 3.436", "Sb 4.368 2.522 6.066", "Al 2.184 1.261 6.896", "Sb 2.184 1.261 9.526", "Al 0.000 0.000 10.355", "Sb 0.000 0.000 12.985", "Al 4.368 2.522 13.815", "Sb 4.368 2.522 16.445", "Al 2.184 1.261 17.274", "Sb 2.184 1.261 19.903", "Al 0.000 0.000 20.743", "Sb 0.000 0.000 23.384", "Al 2.184 1.261 24.228", "Sb 2.184 1.261 26.869", "Al 0.000 0.000 27.703", "Sb 0.000 0.000 30.332", "Al 4.368 2.522 31.162", "Sb 4.368 2.522 33.792", "Al 2.184 1.261 34.621", "Sb 2.184 1.261 37.251", "Al 0.000 0.000 38.081", "Sb 0.000 0.000 40.711", "Al 4.368 2.522 41.540", "Sb 4.368 2.522 44.170", "Al 2.184 1.261 45.000", "Sb 2.184 1.261 47.630"]}, "run_times": ["r²SCAN relaxation of the perfect crystal, in the DFT code (2 atoms): 8 s on 8 vCPUs (AMD EPYC).", "r²SCAN relaxation of a fault, with single points of it and of the perfect crystal, in the DFT code (28 atoms): 153 s on 16 vCPUs (Intel Xeon 6975P-C).", "HSE06 single points on r²SCAN's structures, in the DFT code (28 atoms): 413 s on 16 vCPUs (Intel Xeon 6975P-C).", "PBEsol search for the perfect crystal's volume, in the DFT code (2 atoms): 4 s on 8 vCPUs (AMD EPYC).", "PBEsol single points on r²SCAN's structures, in the DFT code (28 atoms): 61 s on 16 vCPUs (Intel Xeon 6975P-C).", "LDA search for the perfect crystal's volume, in the DFT code (2 atoms): 4 s on 8 vCPUs (AMD EPYC).", "LDA single points on r²SCAN's structures, in the DFT code (28 atoms): 63 s on 16 vCPUs (Intel Xeon 6975P-C).", "TASK single points on r²SCAN's structures, in the DFT code (28 atoms): 205 s on 16 vCPUs (Intel Xeon 6975P-C)."]}